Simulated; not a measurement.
{"formula": "C9H10AgNO2", "space_group": "P2_1", "property": "surface energy and band edges", "of": {"face": "(0 1 1)", "terminations": ["H, with H at 0.08 Å, half a plane of H at 0.31 Å and C2H at 0.55 Å beneath it as cut", "half a plane of H, with H at 0.67 Å beneath it as cut"]}, "method": {"name": "r²SCAN+rVV10 on a slab, with HSE06 for the band edges that are marked so", "program": "dft", "known_error": "In our tests on ten faces, ionisation energies were on average 0.4 eV off in HSE06 and 0.8 in r²SCAN, and up to 1.1 and 1.7 too low (MgO), and seven faces' affinities 0.3 and 0.4 eV off on average, and up to 0.9 and 1.2; the surface energy is untested."}, "notes": ["Layers, chains or molecules can stay where the learned potential left them, with forces under the limit, so the outer atoms' moves are unsure.", "The cut isn't flat, but goes round some atoms.", "The cut breaks only hydrogen bonds, 1.2 H···O (1.89 Å) per nm², for the two new faces together.", "The slab's two sides differ, so its energy and stress are their means, and any pair of numbers is in the order of the terminations.", "The slab is bare and stoichiometric. A learned potential (PET-OMat) chose its cut and starting positions, from which r²SCAN+rVV10 relaxed it, with its middle held. A reconstruction may have been missed.", "The remaining notes are on the crystal's structure and ground state.", "r²SCAN+rVV10 puts Cu's and Ag's filled d levels too high, so such a compound's gap is typically 0.6 to 1.1 eV too narrow, and can close."], "structure": {"cell": {"a": 7.23, "b": 6.264, "c": 9.706, "beta": 105.96}, "sites": [["Ag", "2a", 0.077, -0.0081, 0.1127], ["C", "2a", 0.0435, 0.4342, 0.2689], ["C", "2a", 0.0524, 0.1348, 0.4257], ["C", "2a", 0.0513, 0.7644, 0.6862], ["C", "2a", 0.2365, 0.4768, 0.3367], ["C", "2a", 0.2433, 0.1797, 0.4954], ["C", "2a", 0.2636, 0.7285, 0.7482], ["C", "2a", 0.3161, 0.5214, 0.8346], ["C", "2a", 0.3358, 0.3512, 0.4516], ["C", "2a", 0.465, 0.0141, 0.112], ["O", "2a", 0.385, 0.1076, -0.0022], ["O", "2a", 0.3766, 0.921, 0.1919], ["N", "2a", 0.2292, 0.516, 0.9552], ["H", "2a", 0.02, 0.5033, 0.5386], ["H", "2a", 0.0374, 0.0371, 0.8171], ["H", "2a", 0.2821, 0.64, 1.0228], ["H", "2a", 0.2771, 0.3786, 1.0104], ["H", "2a", 0.2647, 0.3827, 0.7667], ["H", "2a", 0.3072, 0.6115, 0.3021], ["H", "2a", 0.3191, 0.0842, 0.5866], ["H", "2a", 0.3267, 0.8629, 0.8172], ["H", "2a", 0.3325, 0.7201, 0.661], ["H", "2a", 0.4829, 0.3884, 0.5098]], "relaxed_in": "r²SCAN+rVV10", "starting_structure": "a measured one from the Crystallography Open Database", "slab": {"atoms": 184, "thickness_A": 20.8, "surface_cell": {"a": 7.23, "b": 12.13, "gamma": 67.9}}}, "values": {"mean_surface_energy_J_per_m2": 0.17, "ionisation_energy_eV": [5.46, 5.2], "electron_affinity_eV": [1.72, 1.46], "ionisation_energy_hse06_eV": [6.14, 5.83], "electron_affinity_hse06_eV": [1.34, 1.04], "mean_tensile_surface_stress_averaged_over_directions_N_per_m": 0.0, "outer_atoms_move_out_from_slab_middle_A": [{"H": -0.12}, {"H": 0.0}]}, "ground_state": {"method": "r²SCAN+rVV10", "program": "dft", "energy_above_hull_meV_per_atom": 170, "magnetic_order": "none"}, "notes_on_the_results": {"notes": ["The remaining notes are on the crystal's structure and ground state.", "Its volume ends 6% smaller than in the measured structure from which it began. The calculation leaves out thermal and zero-point expansion."]}, "run_times": {"this_property": ["The learned potential PET-OMat, first guess at the structure, which DFT may not use (46 atoms): 20 s on 4 vCPUs (AMD EPYC).", "The learned potential PET-OMat, screening and relaxations of candidate slabs, 8 runs: from 7 s (at most 128 atoms) to 14 min (at most 200 atoms, 10 faces) on 16 vCPUs, summing to 37 min.", "r²SCAN+rVV10 relaxation in a fixed cell, 6 runs (cell with vacuum): from 88 s (92 atoms, 9 k-points, 13 steps) to 3.9 min (184 atoms, 3 k-points, 22 steps) on 16 vCPUs, summing to 16 min.", "r²SCAN+rVV10 single point, 16 runs: from 11 s (46 atoms, 36 k-points) to 2.5 min (276 atoms, 6 k-points, cell with vacuum) on 16 vCPUs (Intel Xeon), summing to 12 min.", "r²SCAN+rVV10 single point with band energies, 4 runs: from 8 s (46 atoms, 18 k-points, bands at 1 k-point) to 6.5 min (276 atoms, 6 k-points, bands at 17 k-points, cell with vacuum) on 16 vCPUs (Intel Xeon), summing to 11 min.", "r²SCAN+rVV10 single point with band energies (46 atoms, 12 k-points, bands at 1 k-point): 13 s on 4 vCPUs (Intel Xeon).", "HSE06 single point with band energies (46 atoms, 12 k-points, bands at 2 k-points): 29 s on 16 vCPUs (Intel Xeon).", "HSE06 single point, 3 runs (cell with vacuum): from 44 s (92 atoms, 4 k-points) to 2.6 min (184 atoms, 2 k-points) on 16 vCPUs (Intel Xeon), summing to 4.3 min.", "Together these used 22 vCPU-hours.", "These runs were for 4 cuts of its faces together."]}}